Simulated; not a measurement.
{"formula": "SrGa2Si2O8", "space_group": "C2/c", "property": "relaxed structure and formation energy", "method": {"name": "r²SCAN", "program": "dft", "known_error": "On oxides and halides in our tests, it missed measured formation enthalpies by 0.07 eV per atom and volumes by 1% on average. Its competing phases and elements may have used any of our builds. Put on one zero, their energies agreed within 0.13 meV per atom in nine of ten, but about one magnetic run in fifty ended in another state."}, "notes": ["A learned potential took the relaxation's first steps, and DFT finished it. No distortion of lower symmetry was looked for, except any that an order of spins or orbitals brings, so the crystal may be unstable against one.", "The hull is built from a list of measured and predicted phases of these elements, in the same method. Most of those were relaxed by a learned potential and then loosely by DFT, which in a few left the potential's cell as it was.", "A label such as Ga1 counts that element's sites, in the structure's order.", "A real form can lie above another if it is made at high pressure or temperature. DFT can also misrank two forms, as r²SCAN puts rutile above anatase, and hcp Co above bcc.", "The gap in r²SCAN is typically 20 to 30% too narrow, by our tests."], "structure": {"cell": {"a": 13.253, "b": 13.169, "c": 8.504, "beta": 99.93}, "sites": [["Sr", "8f", 0.1842, 0.2463, 0.1993], ["Ga", "8f", 0.0799, 0.3735, 0.5242], ["Ga", "8f", 0.1301, 0.0713, 0.8804], ["Si", "8f", 0.0792, 0.1396, 0.508], ["Si", "8f", 0.1444, 0.4215, 0.9021], ["O", "8f", 0.0439, 0.1339, 0.9973], ["O", "8f", 0.059, 0.3743, 0.9977], ["O", "8f", 0.1076, 0.2503, 0.4405], ["O", "8f", 0.1189, 0.0647, 0.3795], ["O", "8f", 0.1356, 0.4568, 0.392], ["O", "8f", 0.1414, 0.1267, 0.6884], ["O", "8f", 0.1474, 0.3712, 0.729], ["O", "8f", 0.2503, 0.3751, 0.0061]], "relaxed_in": "r²SCAN", "before_relaxation": {"source": "a measured one from the Crystallography Open Database", "space_group": "C2/c", "cell": {"a": 13.235, "b": 13.142, "c": 8.481, "beta": 99.86}, "sites": [["Sr", "8f", 0.1836, 0.2466, 0.2004], ["Ga", "8f", 0.0798, 0.3732, 0.5241], ["Ga", "8f", 0.1307, 0.0712, 0.8806], ["Si", "8f", 0.0788, 0.1393, 0.5085], ["Si", "8f", 0.1443, 0.4221, 0.9015], ["O", "8f", 0.044, 0.1344, 0.9941], ["O", "8f", 0.0594, 0.3755, 0.9946], ["O", "8f", 0.1073, 0.2503, 0.4426], ["O", "8f", 0.1192, 0.0651, 0.3807], ["O", "8f", 0.1363, 0.4558, 0.3932], ["O", "8f", 0.1402, 0.1255, 0.6863], ["O", "8f", 0.1486, 0.3729, 0.7311], ["O", "8f", 0.2499, 0.3744, 0.0046]]}}, "values": {"formation_energy_eV_per_atom": -2.765, "energy_above_hull_meV_per_atom": 19, "cohesive_energy_eV_per_atom": 5.81, "band_gap_eV": 4.67, "gap_is_direct": false, "least_direct_gap_eV": 4.71, "density_g_per_cm3": 3.74, "volume_Å3_per_atom": 14.06, "magnetic_order": "none", "dimensions_of_bonding": 3, "is_polar": false, "nearest_neighbours_Å": {"Si–O": 1.61, "Ga–O": 1.8, "Sr–O": 2.44}, "neighbours": {"Sr": "8 O at 2.44 to 3.04 Å [1 more O at 3.34 Å]", "Ga1 and Ga2": "4 O at 1.80 to 1.85 Å [GaO₄, with angles of 96 to 117°]", "Si1 and Si2": "4 O at 1.61 to 1.64 Å [SiO₄ tetrahedron, angles 101 to 117°]", "O1, O2, O4 and O6": "1 Si at 1.62 to 1.63 Å, 1 Ga at 1.80 to 1.84 Å (Si–O–Ga 130 to 142°) and 1 Sr at 2.74 to 3.04 Å", "O3 and O7": "1 Si at 1.62 to 1.63 Å, 1 Ga at 1.82 to 1.83 Å (Si–O–Ga 125 to 141°) and 1 Sr at 2.44 to 2.70 Å", "O5": "1 Si at 1.61 Å and 1 Ga at 1.82 Å (Si–O–Ga 127°)", "O8": "1 Si at 1.64 Å, 1 Ga at 1.85 Å (Si–O–Ga 136°) and 2 Sr at 2.62 Å"}, "shortest_distances_of_other_pairs_Å": {"Ga–Si": 3.07, "Sr–Si": 3.39, "Sr–Ga": 3.54, "Ga–Ga": 3.77}, "lowest_mixture_of_other_formulas": [{"formula": "Ga2O3", "space_group": "C2/m", "share_of_atoms": 0.385, "formation_energy_eV_per_atom": -2.087, "structure_is_from": "the Materials Project"}, {"formula": "SrSiO3", "space_group": "C2/c", "share_of_atoms": 0.385, "formation_energy_eV_per_atom": -3.271, "structure_is_from": "the Materials Project"}, {"formula": "SiO2", "space_group": "P3_221", "share_of_atoms": 0.231, "formation_energy_eV_per_atom": -3.021, "structure_is_from": "the Materials Project"}], "energy_above_that_mixture_meV_per_atom": -7}, "measured": ["Measured at an unlisted temperature: a = 13.235 Å, b = 13.142 Å, c = 8.481 Å and β = 99.86° (Calleri and Gazzoni, Acta Crystallographica B 31, 560, 1975; COD 2106268). The relaxed volume is 0.6% larger. In the measured cell, the relaxed fractional coordinates put every atom within 0.04 Å of its measured place.", "Measured: volume 13.97 Å³/atom (diffraction)."], "notes_on_the_results": {"notes": ["Through its 8 O, Sr shares edges with 1 Sr, 2 Ga and 3 Si, and corners with 4 Ga and 2 Si. Through its 4 O, Ga1 shares corners with 3 Sr and 4 Si. Through its 4 O, Ga2 shares edges with 2 Sr, and corners with 1 Sr and 4 Si. Through its 4 O, Si1 shares an edge with 1 Sr, and corners with 2 Sr and 4 Ga. Through its 4 O, Si2 shares edges with 2 Sr, and corners with 4 Ga.", "The formation energy is relative to fcc Sr (ferromagnetic in r²SCAN, unlike the real metal; the moments lower that metal by about 8 meV per Sr atom), α-Ga, diamond Si and O₂ molecules.", "The crystal lies 19 meV per atom above another structure of this formula, one from the Materials Project in space group P2_1/c. That structure has a formation energy of −2.784 eV per atom and 13.9 Å³ per atom, and is listed with 52 atoms in its primitive cell. On its own mesh of k-points, that structure's gap is 4.8 eV in r²SCAN. The Materials Project or the COD lists a sample in that space group.", "The relaxed crystal is itself among the listed phases, one from the Materials Project, and the Materials Project or the COD lists a sample in its space group.", "No moments survive from a start with parallel spins.", "The band gap is indirect, from the zone-boundary point k = (0, 1, 0) to Γ. The least direct gap lies at Γ. Here k is in the reciprocal axes of the conventional cell."]}, "run_times": {"relaxation_and_ground_state": ["The learned potential PET-MAD, first guess at the structure, which DFT may not use (52 atoms): 31 s on 4 vCPUs (AMD EPYC).", "r²SCAN single point, 2 runs (52 atoms): 20 s (18 k-points, spin-polarised) and 41 s (60 k-points) on 16 vCPUs (AMD EPYC).", "r²SCAN relaxation (52 atoms, 18 k-points, 4 steps): 20 s on 16 vCPUs (AMD EPYC).", "r²SCAN single point with band energies, 2 runs (52 atoms, 18 k-points): 23 s (bands at 20 k-points) and 43 s (bands at 60 k-points) on 16 vCPUs (AMD EPYC).", "Together these used 41 vCPU-minutes."]}}